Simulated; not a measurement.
{"series": "A molecule breaks one of a surface atom's bonds (the etchant: H₂; the proton's relay: none; the surface: β-Si₃N₄(0001) with 6.0 NH₂ and 6.0 NH per nm²; the site: 1; the atom's end groups at first: F; the kind of bond: one to the solid; the earlier steps' gas: HF)", "what_changes": "the number of earlier steps on that atom", "about": "These values are gathered from the members' own records, and the series may have further members that aren't given here. A pair of members is compared in the methods that have both. The methods disagree on it if two put it in opposite orders, each by more than any stated margin, and it's otherwise too close to tell if one is within that margin. Signs are counted likewise. A percentage is null where the mean size is within the margin. Agreement between methods doesn't show that they're right.", "quantities": [{"quantity": "the barrier from the lowest earlier minimum on the surface to the saddle, in eV", "methods_and_checks": ["Plane-wave PAW DFT on slabs in the DFT code, with no zero-point terms. A learned potential proposed the structures, r²SCAN+rVV10 converged them, and any other method is a single point on those. Where 17 saddles from the same search were set against experiments, mostly for small molecules on silicon and metals, r²SCAN+rVV10's energy from the gas was off by 0.38 eV on average (70% of their mean size), and too low in 16. Against seven measured activation energies of eliminations from silanes, halodisilanes and germanes in the gas, r²SCAN+rVV10 with zero-point terms was off by 0.18 eV on average (8%), and missed our mark on the changes between like reactions (0.28 eV off, or about 100% of their mean size). On those molecules ωB97M-V (7%) and CCSD(T) (5%) met our marks. The highest step of one atom's removal didn't predict the measured activation energies of eight whole etches of Si and SiO₂, and missed our mark. Three of those, all by halogens or their atoms, had a stage for which no path to a stable product was found, and the other five were off by 0.8 eV on average (about 80%). RPBE has no dispersion term, so can put a state that dispersion binds, as it does a large adsorbed molecule, far too high. The methods' agreement is therefore also counted without it. A value “on a cluster” is a hybrid's on the slab, corrected to the named method on a cluster that is cut from it, and so isn't independent of that hybrid's."], "members": [{"member": "0, (*N)₂(*NH)SiF, bond to *NH (a back bond)", "note": "Its own record lists a doubt. The bond may stay as a dative one, so this is an addition across it.", "r²SCAN+rVV10": 2.65, "CCSD(T) on a cluster": 2.9, "HSE06-D3(BJ)": 2.61, "rev-vdW-DF2": 2.62, "RPBE": 2.85, "ωB97M-V": 2.79}, {"member": "1, (*N)₂SiF₂, bond to *N (a back bond)", "note": "Its own record lists a doubt. In its product the site's dative bond has parted too.", "r²SCAN+rVV10": 1.7, "CCSD(T) on a cluster": 1.91, "HSE06-D3(BJ)": 1.7, "rev-vdW-DF2": 1.7, "RPBE": 1.88, "ωB97M-V": 1.88}], "agreement": {"margin": 0.03, "all methods but CCSD(T) on a cluster and RPBE": {"on_each_member's_sign": {"agree": 2, "disagree": 0}, "on_each_pair's_order": {"agree": 1, "disagree": 0}}, "all methods": {"on_each_member's_sign": {"agree": 2, "disagree": 0}, "on_each_pair's_order": {"agree": 1, "disagree": 0}}, "HSE06-D3(BJ) against r²SCAN+rVV10": {"on_each_member's_sign": {"agree": 2, "disagree": 0}, "on_each_pair's_order": {"agree": 1, "disagree": 0}, "mean_difference": -0.02, "mean_absolute_difference_as_percent_of_the_mean_size": 0.9, "mean_absolute_difference_in_changes_between_members_as_percent_of_their_mean_size": 4.2}, "rev-vdW-DF2 against r²SCAN+rVV10": {"on_each_member's_sign": {"agree": 2, "disagree": 0}, "on_each_pair's_order": {"agree": 1, "disagree": 0}, "mean_difference": -0.015, "mean_absolute_difference_as_percent_of_the_mean_size": 0.7, "mean_absolute_difference_in_changes_between_members_as_percent_of_their_mean_size": 3.2}, "ωB97M-V against r²SCAN+rVV10": {"on_each_member's_sign": {"agree": 2, "disagree": 0}, "on_each_pair's_order": {"agree": 1, "disagree": 0}, "mean_difference": 0.16, "mean_absolute_difference_as_percent_of_the_mean_size": 7.4, "mean_absolute_difference_in_changes_between_members_as_percent_of_their_mean_size": 4.2}, "CCSD(T) on a cluster against r²SCAN+rVV10": {"on_each_member's_sign": {"agree": 2, "disagree": 0}, "on_each_pair's_order": {"agree": 1, "disagree": 0}, "mean_difference": 0.23, "mean_absolute_difference_as_percent_of_the_mean_size": 10.6, "mean_absolute_difference_in_changes_between_members_as_percent_of_their_mean_size": 4.2}, "RPBE against r²SCAN+rVV10": {"on_each_member's_sign": {"agree": 2, "disagree": 0}, "on_each_pair's_order": {"agree": 1, "disagree": 0}, "mean_difference": 0.19, "mean_absolute_difference_as_percent_of_the_mean_size": 8.7, "mean_absolute_difference_in_changes_between_members_as_percent_of_their_mean_size": 2.1}}}, {"quantity": "the largest rise on the whole way from the reactants to the products, any desorption included, in eV", "methods_and_checks": ["Plane-wave PAW DFT on slabs in the DFT code, with no zero-point terms. A learned potential proposed the structures, r²SCAN+rVV10 converged them, and any other method is a single point on those. Where 17 saddles from the same search were set against experiments, mostly for small molecules on silicon and metals, r²SCAN+rVV10's energy from the gas was off by 0.38 eV on average (70% of their mean size), and too low in 16. Against seven measured activation energies of eliminations from silanes, halodisilanes and germanes in the gas, r²SCAN+rVV10 with zero-point terms was off by 0.18 eV on average (8%), and missed our mark on the changes between like reactions (0.28 eV off, or about 100% of their mean size). On those molecules ωB97M-V (7%) and CCSD(T) (5%) met our marks. The highest step of one atom's removal didn't predict the measured activation energies of eight whole etches of Si and SiO₂, and missed our mark. Three of those, all by halogens or their atoms, had a stage for which no path to a stable product was found, and the other five were off by 0.8 eV on average (about 80%). RPBE has no dispersion term, so can put a state that dispersion binds, as it does a large adsorbed molecule, far too high. The methods' agreement is therefore also counted without it. A value “on a cluster” is a hybrid's on the slab, corrected to the named method on a cluster that is cut from it, and so isn't independent of that hybrid's."], "members": [{"member": "0, (*N)₂(*NH)SiF, bond to *NH (a back bond)", "note": "Its own record lists a doubt. The bond may stay as a dative one, so this is an addition across it.", "r²SCAN+rVV10": 2.65, "CCSD(T) on a cluster": 2.9, "HSE06-D3(BJ)": 2.61, "rev-vdW-DF2": 2.62, "RPBE": 2.85, "ωB97M-V": 2.79}, {"member": "1, (*N)₂SiF₂, bond to *N (a back bond)", "note": "Its own record lists a doubt. In its product the site's dative bond has parted too.", "r²SCAN+rVV10": 1.7, "CCSD(T) on a cluster": 1.91, "HSE06-D3(BJ)": 1.7, "rev-vdW-DF2": 1.7, "RPBE": 1.88, "ωB97M-V": 1.88}], "agreement": {"margin": 0.03, "all methods but CCSD(T) on a cluster and RPBE": {"on_each_member's_sign": {"agree": 2, "disagree": 0}, "on_each_pair's_order": {"agree": 1, "disagree": 0}}, "all methods": {"on_each_member's_sign": {"agree": 2, "disagree": 0}, "on_each_pair's_order": {"agree": 1, "disagree": 0}}, "HSE06-D3(BJ) against r²SCAN+rVV10": {"on_each_member's_sign": {"agree": 2, "disagree": 0}, "on_each_pair's_order": {"agree": 1, "disagree": 0}, "mean_difference": -0.02, "mean_absolute_difference_as_percent_of_the_mean_size": 0.9, "mean_absolute_difference_in_changes_between_members_as_percent_of_their_mean_size": 4.2}, "rev-vdW-DF2 against r²SCAN+rVV10": {"on_each_member's_sign": {"agree": 2, "disagree": 0}, "on_each_pair's_order": {"agree": 1, "disagree": 0}, "mean_difference": -0.015, "mean_absolute_difference_as_percent_of_the_mean_size": 0.7, "mean_absolute_difference_in_changes_between_members_as_percent_of_their_mean_size": 3.2}, "ωB97M-V against r²SCAN+rVV10": {"on_each_member's_sign": {"agree": 2, "disagree": 0}, "on_each_pair's_order": {"agree": 1, "disagree": 0}, "mean_difference": 0.16, "mean_absolute_difference_as_percent_of_the_mean_size": 7.4, "mean_absolute_difference_in_changes_between_members_as_percent_of_their_mean_size": 4.2}, "CCSD(T) on a cluster against r²SCAN+rVV10": {"on_each_member's_sign": {"agree": 2, "disagree": 0}, "on_each_pair's_order": {"agree": 1, "disagree": 0}, "mean_difference": 0.23, "mean_absolute_difference_as_percent_of_the_mean_size": 10.6, "mean_absolute_difference_in_changes_between_members_as_percent_of_their_mean_size": 4.2}, "RPBE against r²SCAN+rVV10": {"on_each_member's_sign": {"agree": 2, "disagree": 0}, "on_each_pair's_order": {"agree": 1, "disagree": 0}, "mean_difference": 0.19, "mean_absolute_difference_as_percent_of_the_mean_size": 8.7, "mean_absolute_difference_in_changes_between_members_as_percent_of_their_mean_size": 2.1}}}, {"quantity": "the saddle's energy from the gas, in eV", "methods_and_checks": ["Plane-wave PAW DFT on slabs in the DFT code, with no zero-point terms. A learned potential proposed the structures, r²SCAN+rVV10 converged them, and any other method is a single point on those. Where 17 saddles from the same search were set against experiments, mostly for small molecules on silicon and metals, r²SCAN+rVV10's energy from the gas was off by 0.38 eV on average (70% of their mean size), and too low in 16. Against seven measured activation energies of eliminations from silanes, halodisilanes and germanes in the gas, r²SCAN+rVV10 with zero-point terms was off by 0.18 eV on average (8%), and missed our mark on the changes between like reactions (0.28 eV off, or about 100% of their mean size). On those molecules ωB97M-V (7%) and CCSD(T) (5%) met our marks. The highest step of one atom's removal didn't predict the measured activation energies of eight whole etches of Si and SiO₂, and missed our mark. Three of those, all by halogens or their atoms, had a stage for which no path to a stable product was found, and the other five were off by 0.8 eV on average (about 80%). RPBE has no dispersion term, so can put a state that dispersion binds, as it does a large adsorbed molecule, far too high. The methods' agreement is therefore also counted without it. A value “on a cluster” is a hybrid's on the slab, corrected to the named method on a cluster that is cut from it, and so isn't independent of that hybrid's."], "members": [{"member": "0, (*N)₂(*NH)SiF, bond to *NH (a back bond)", "note": "Its own record lists a doubt. The bond may stay as a dative one, so this is an addition across it.", "r²SCAN+rVV10": 2.61, "CCSD(T) on a cluster": 2.86, "HSE06-D3(BJ)": 2.56, "rev-vdW-DF2": 2.59, "RPBE": 2.87, "ωB97M-V": 2.75}, {"member": "1, (*N)₂SiF₂, bond to *N (a back bond)", "note": "Its own record lists a doubt. In its product the site's dative bond has parted too.", "r²SCAN+rVV10": 1.61, "CCSD(T) on a cluster": 1.81, "HSE06-D3(BJ)": 1.6, "rev-vdW-DF2": 1.61, "RPBE": 1.88, "ωB97M-V": 1.78}], "agreement": {"margin": 0.03, "all methods but CCSD(T) on a cluster and RPBE": {"on_each_member's_sign": {"agree": 2, "disagree": 0}, "on_each_pair's_order": {"agree": 1, "disagree": 0}}, "all methods": {"on_each_member's_sign": {"agree": 2, "disagree": 0}, "on_each_pair's_order": {"agree": 1, "disagree": 0}}, "HSE06-D3(BJ) against r²SCAN+rVV10": {"on_each_member's_sign": {"agree": 2, "disagree": 0}, "on_each_pair's_order": {"agree": 1, "disagree": 0}, "mean_difference": -0.03, "mean_absolute_difference_as_percent_of_the_mean_size": 1.4, "mean_absolute_difference_in_changes_between_members_as_percent_of_their_mean_size": 4.0}, "rev-vdW-DF2 against r²SCAN+rVV10": {"on_each_member's_sign": {"agree": 2, "disagree": 0}, "on_each_pair's_order": {"agree": 1, "disagree": 0}, "mean_difference": -0.01, "mean_absolute_difference_as_percent_of_the_mean_size": 0.5, "mean_absolute_difference_in_changes_between_members_as_percent_of_their_mean_size": 2.0}, "ωB97M-V against r²SCAN+rVV10": {"on_each_member's_sign": {"agree": 2, "disagree": 0}, "on_each_pair's_order": {"agree": 1, "disagree": 0}, "mean_difference": 0.155, "mean_absolute_difference_as_percent_of_the_mean_size": 7.3, "mean_absolute_difference_in_changes_between_members_as_percent_of_their_mean_size": 3.0}, "CCSD(T) on a cluster against r²SCAN+rVV10": {"on_each_member's_sign": {"agree": 2, "disagree": 0}, "on_each_pair's_order": {"agree": 1, "disagree": 0}, "mean_difference": 0.225, "mean_absolute_difference_as_percent_of_the_mean_size": 10.7, "mean_absolute_difference_in_changes_between_members_as_percent_of_their_mean_size": 5.0}, "RPBE against r²SCAN+rVV10": {"on_each_member's_sign": {"agree": 2, "disagree": 0}, "on_each_pair's_order": {"agree": 1, "disagree": 0}, "mean_difference": 0.265, "mean_absolute_difference_as_percent_of_the_mean_size": 12.6, "mean_absolute_difference_in_changes_between_members_as_percent_of_their_mean_size": 1.0}}}, {"quantity": "the adsorption energy, in eV", "methods_and_checks": ["Plane-wave PAW DFT on slabs in the DFT code, with no zero-point terms. A learned potential proposed the structures, r²SCAN+rVV10 converged them, and any other method is a single point on those. Where 17 saddles from the same search were set against experiments, mostly for small molecules on silicon and metals, r²SCAN+rVV10's energy from the gas was off by 0.38 eV on average (70% of their mean size), and too low in 16. Against seven measured activation energies of eliminations from silanes, halodisilanes and germanes in the gas, r²SCAN+rVV10 with zero-point terms was off by 0.18 eV on average (8%), and missed our mark on the changes between like reactions (0.28 eV off, or about 100% of their mean size). On those molecules ωB97M-V (7%) and CCSD(T) (5%) met our marks. The highest step of one atom's removal didn't predict the measured activation energies of eight whole etches of Si and SiO₂, and missed our mark. Three of those, all by halogens or their atoms, had a stage for which no path to a stable product was found, and the other five were off by 0.8 eV on average (about 80%). RPBE has no dispersion term, so can put a state that dispersion binds, as it does a large adsorbed molecule, far too high. The methods' agreement is therefore also counted without it. A value “on a cluster” is a hybrid's on the slab, corrected to the named method on a cluster that is cut from it, and so isn't independent of that hybrid's."], "members": [{"member": "0, (*N)₂(*NH)SiF, bond to *NH (a back bond)", "note": "Its own record lists a doubt. The bond may stay as a dative one, so this is an addition across it.", "r²SCAN+rVV10": -0.03, "CCSD(T) on a cluster": -0.04, "HSE06-D3(BJ)": -0.06, "rev-vdW-DF2": -0.03, "RPBE": 0.02, "ωB97M-V": -0.04}, {"member": "1, (*N)₂SiF₂, bond to *N (a back bond)", "note": "Its own record lists a doubt. In its product the site's dative bond has parted too.", "r²SCAN+rVV10": -0.09, "CCSD(T) on a cluster": -0.1, "HSE06-D3(BJ)": -0.1, "rev-vdW-DF2": -0.09, "RPBE": 0.01, "ωB97M-V": -0.1}], "agreement": {"margin": 0.03, "all methods but CCSD(T) on a cluster and RPBE": {"on_each_member's_sign": {"agree": 1, "disagree": 0, "too_close_to_tell": 1}, "on_each_pair's_order": {"agree": 1, "disagree": 0}}, "all methods": {"on_each_member's_sign": {"agree": 0, "disagree": 0, "too_close_to_tell": 2}, "on_each_pair's_order": {"agree": 0, "disagree": 0, "too_close_to_tell": 1}}, "HSE06-D3(BJ) against r²SCAN+rVV10": {"on_each_member's_sign": {"agree": 1, "disagree": 0, "too_close_to_tell": 1}, "on_each_pair's_order": {"agree": 1, "disagree": 0}, "mean_difference": -0.02, "mean_absolute_difference_as_percent_of_the_mean_size": 33.3, "mean_absolute_difference_in_changes_between_members_as_percent_of_their_mean_size": 33.3}, "rev-vdW-DF2 against r²SCAN+rVV10": {"on_each_member's_sign": {"agree": 1, "disagree": 0, "too_close_to_tell": 1}, "on_each_pair's_order": {"agree": 1, "disagree": 0}, "mean_difference": 0.0, "mean_absolute_difference_as_percent_of_the_mean_size": 0.0, "mean_absolute_difference_in_changes_between_members_as_percent_of_their_mean_size": 0.0}, "ωB97M-V against r²SCAN+rVV10": {"on_each_member's_sign": {"agree": 1, "disagree": 0, "too_close_to_tell": 1}, "on_each_pair's_order": {"agree": 1, "disagree": 0}, "mean_difference": -0.01, "mean_absolute_difference_as_percent_of_the_mean_size": 16.7, "mean_absolute_difference_in_changes_between_members_as_percent_of_their_mean_size": 0.0}, "CCSD(T) on a cluster against r²SCAN+rVV10": {"on_each_member's_sign": {"agree": 1, "disagree": 0, "too_close_to_tell": 1}, "on_each_pair's_order": {"agree": 1, "disagree": 0}, "mean_difference": -0.01, "mean_absolute_difference_as_percent_of_the_mean_size": 16.7, "mean_absolute_difference_in_changes_between_members_as_percent_of_their_mean_size": 0.0}, "RPBE against r²SCAN+rVV10": {"on_each_member's_sign": {"agree": 0, "disagree": 0, "too_close_to_tell": 2}, "on_each_pair's_order": {"agree": 0, "disagree": 0, "too_close_to_tell": 1}, "mean_difference": 0.075, "mean_absolute_difference_as_percent_of_the_mean_size": 125.0, "mean_absolute_difference_in_changes_between_members_as_percent_of_their_mean_size": 83.3}}}, {"quantity": "the reaction energy, in eV", "methods_and_checks": ["Plane-wave PAW DFT on slabs in the DFT code, with no zero-point terms. A learned potential proposed the structures, r²SCAN+rVV10 converged them, and any other method is a single point on those. Where 17 saddles from the same search were set against experiments, mostly for small molecules on silicon and metals, r²SCAN+rVV10's energy from the gas was off by 0.38 eV on average (70% of their mean size), and too low in 16. Against seven measured activation energies of eliminations from silanes, halodisilanes and germanes in the gas, r²SCAN+rVV10 with zero-point terms was off by 0.18 eV on average (8%), and missed our mark on the changes between like reactions (0.28 eV off, or about 100% of their mean size). On those molecules ωB97M-V (7%) and CCSD(T) (5%) met our marks. The highest step of one atom's removal didn't predict the measured activation energies of eight whole etches of Si and SiO₂, and missed our mark. Three of those, all by halogens or their atoms, had a stage for which no path to a stable product was found, and the other five were off by 0.8 eV on average (about 80%). RPBE has no dispersion term, so can put a state that dispersion binds, as it does a large adsorbed molecule, far too high. The methods' agreement is therefore also counted without it. A value “on a cluster” is a hybrid's on the slab, corrected to the named method on a cluster that is cut from it, and so isn't independent of that hybrid's."], "members": [{"member": "0, (*N)₂(*NH)SiF, bond to *NH (a back bond)", "note": "Its own record lists a doubt. The bond may stay as a dative one, so this is an addition across it. It's to the lowest product found. The path's own is +1.73 eV in r²SCAN+rVV10. ", "r²SCAN+rVV10": 1.55, "CCSD(T) on a cluster": 1.68, "HSE06-D3(BJ)": 1.44, "rev-vdW-DF2": 1.48, "RPBE": 1.68, "ωB97M-V": 1.61}, {"member": "1, (*N)₂SiF₂, bond to *N (a back bond)", "note": "Its own record lists a doubt. It's to the lowest product found. The path's own is -0.00 eV in r²SCAN+rVV10. The lowest product also has Si85–N99 parted, which its energy includes.", "r²SCAN+rVV10": -0.02, "CCSD(T) on a cluster": -0.12, "HSE06-D3(BJ)": -0.01, "rev-vdW-DF2": 0.01, "RPBE": -0.1, "ωB97M-V": -0.11}], "agreement": {"margin": 0.03, "all methods but CCSD(T) on a cluster and RPBE": {"on_each_member's_sign": {"agree": 1, "disagree": 0, "too_close_to_tell": 1}, "on_each_pair's_order": {"agree": 1, "disagree": 0}}, "all methods": {"on_each_member's_sign": {"agree": 1, "disagree": 0, "too_close_to_tell": 1}, "on_each_pair's_order": {"agree": 1, "disagree": 0}}, "HSE06-D3(BJ) against r²SCAN+rVV10": {"on_each_member's_sign": {"agree": 1, "disagree": 0, "too_close_to_tell": 1}, "on_each_pair's_order": {"agree": 1, "disagree": 0}, "mean_difference": -0.05, "mean_absolute_difference_as_percent_of_the_mean_size": 7.6, "mean_absolute_difference_in_changes_between_members_as_percent_of_their_mean_size": 7.6}, "rev-vdW-DF2 against r²SCAN+rVV10": {"on_each_member's_sign": {"agree": 1, "disagree": 0, "too_close_to_tell": 1}, "on_each_pair's_order": {"agree": 1, "disagree": 0}, "mean_difference": -0.02, "mean_absolute_difference_as_percent_of_the_mean_size": 6.4, "mean_absolute_difference_in_changes_between_members_as_percent_of_their_mean_size": 6.4}, "ωB97M-V against r²SCAN+rVV10": {"on_each_member's_sign": {"agree": 1, "disagree": 0, "too_close_to_tell": 1}, "on_each_pair's_order": {"agree": 1, "disagree": 0}, "mean_difference": -0.015, "mean_absolute_difference_as_percent_of_the_mean_size": 9.6, "mean_absolute_difference_in_changes_between_members_as_percent_of_their_mean_size": 9.6}, "CCSD(T) on a cluster against r²SCAN+rVV10": {"on_each_member's_sign": {"agree": 1, "disagree": 0, "too_close_to_tell": 1}, "on_each_pair's_order": {"agree": 1, "disagree": 0}, "mean_difference": 0.015, "mean_absolute_difference_as_percent_of_the_mean_size": 14.6, "mean_absolute_difference_in_changes_between_members_as_percent_of_their_mean_size": 14.6}, "RPBE against r²SCAN+rVV10": {"on_each_member's_sign": {"agree": 1, "disagree": 0, "too_close_to_tell": 1}, "on_each_pair's_order": {"agree": 1, "disagree": 0}, "mean_difference": 0.025, "mean_absolute_difference_as_percent_of_the_mean_size": 13.4, "mean_absolute_difference_in_changes_between_members_as_percent_of_their_mean_size": 13.4}}}]}